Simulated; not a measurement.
{"formula": "K2CrF8", "space_group": "C2/m", "property": "refractive index and optical absorption", "method": {"name": "r²SCAN by independent particles, moved to HSE06's gap, without excitons, local fields, phonons or spin–orbit coupling", "program": "dft", "known_error": "We have no test on magnets, and in our tests on 54 other crystals with direct gaps over 1.2 eV, it missed the refractive index measured below the gap by 3% on average."}, "notes": ["The onsets share the error of HSE06's gap. In our tests on 44 magnetic insulators of 3d metals, HSE06 missed the measured gap, mostly an edge of absorption, by 0.7 eV on average, and was usually too wide.", "Coordinates of k are in the reciprocal axes of the conventional cell.", "The remaining notes are on the crystal's structure and ground state.", "r²SCAN can choose the wrong magnetic order, or give one to a crystal that really has none."], "caution": "Some of these results are doubtful; see the notes after them.", "values": {"refractive_index_at_long_wavelengths": 1.57, "electronic_permittivity": 2.48, "refractive_index_at_589_nm": 1.63, "refractive_index_at_589_nm_by_polarisation": {"along b": 1.56, "at 17° from a": 1.63, "at 41° from c": 1.72}, "birefringence_at_long_wavelengths": 0.133, "birefringence_at_589_nm": 0.16, "abbe_number": null, "onset_of_direct_absorption_at_1_per_μm_eV": 2.35, "onset_above_band_gap_eV": 0.07, "onset_of_direct_absorption_at_10_per_μm_eV": 4.45, "direct_absorption_at_589_nm_per_μm": 0, "efficiency_of_an_ideal_solar_cell_0.5_μm_thick_by_direct_absorption_percent": 8.0}, "structure": {"cell": {"a": 10.805, "b": 7.804, "c": 4.895, "beta": 114.52}, "sites": [["K", "4i", 0.3282, 0, 0.6937], ["Cr", "2a", 0, 0, 0], ["F", "4i", 0.0974, 0, 0.7942], ["F", "4i", 0.4275, 0, 0.2936], ["F", "8j", 0.1089, 0.1608, 0.2397]], "relaxed_in": "r²SCAN", "starting_structure": "a calculated one from the Alexandria database"}, "ground_state": {"method": "r²SCAN", "program": "dft", "energy_above_hull_meV_per_atom": 32, "magnetic_order": "ferrimagnetic", "kind_of_order_is_decided_in_this_method": false}, "notes_on_the_results": {"notes": ["Every transition is moved up by 1.61 eV, which makes the least direct gap 2.28 eV, as in HSE06. That is also its band gap.", "The transition across r²SCAN's least direct gap, at the zone-boundary point k = (0.5, 0.5, −0.5), is forbidden or nearly so: its Kane energy 2|p|²/m is under 0.01 eV. The first transition at that point whose mean Kane energy is 1 eV or more lies 2.89 eV higher.", "Some polarisation reaches 1 per μm at 2.32 eV, and each has done so by 2.49 eV. But they don't all reach it at once until 3.36 eV.", "Up to 9 eV, the mean ε₂, smoothed by 0.1 eV, has 6 peaks, of which the lowest in energy and the most prominent are 0.15 at 2.5 eV, 4.8 at 5.2 eV, 1.6 at 6.6 eV and 2.1 at 8.2 eV.", "The mean index doesn't rise from 656 nm to 486, where it is 1.62 and 1.59, so it has no Abbe number.", "The mean indices, the absorption, its onsets and the efficiency are from n and k averaged over the three principal polarisations, whose permittivities are the eigenvalues of the complex tensor. The electronic permittivity is the mean of those eigenvalues in the static limit, and so needn't be the mean index squared.", "Sunlight (AM1.5G) offers 9.3 mA/cm² above the band gap of 2.28 eV, of which a film 500 nm thick on a mirror, with no reflection at its front, absorbs 4.4. With only the radiative loss of a perfect absorber with that gap, a film's efficiency would be 8.0%. That is as uncertain as the absorption near the edge.", "The shift exceeds the gap that it corrects, so the strength of the absorption near the edge is uncertain. Where that absorption is strong, the index is uncertain too, even at long wavelengths. In a magnet one shift for all transitions is crude, and those within an ion's own shell, which colour many such crystals, are missing.", "The remaining notes are on the crystal's structure and ground state.", "The magnetic order is undecided, since the lowest states are too close to rank with confidence.", "Without a U, the gap in r²SCAN of a compound with moments on an open d shell can be several times too narrow."]}, "run_times": {"this_property": ["HSE06 single point with band energies (11 atoms, 36 k-points, bands at 8 k-points, spin-polarised): 74 s on 16 vCPUs (Intel Xeon).", "PBEsol+U single point (11 atoms, 18 k-points, spin-polarised): 9 s on 4 vCPUs (Intel Xeon).", "PBEsol+U single point (11 atoms, 18 k-points, spin-polarised): 8 s on 16 vCPUs (Intel Xeon).", "PBEsol+U search for the lowest filling of the orbitals (11 atoms, 18 k-points, spin-polarised, light settings): 34 s on 4 vCPUs (Intel Xeon).", "HSE06 single point with band energies (11 atoms, 36 k-points, bands at 8 k-points, spin-polarised): 6.7 min on 16 vCPUs (Intel Xeon).", "r²SCAN single point with independent-particle optics, 2 runs (11 atoms, 224 k-points, spin-polarised): 2.9 min (1 k-point for the optics, 21 empty bands) and 19 min (44 empty bands, k·p interpolation between the k-points) on 4 vCPUs (Intel Xeon).", "Together these used 3.6 vCPU-hours."]}}